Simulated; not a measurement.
{"formula": "Zr3AsSe3", "space_group": "I4_132", "property": "relaxed structure and formation energy", "method": {"name": "r²SCAN", "program": "dft", "known_error": "On compounds other than oxides and halides in our tests, it missed measured formation enthalpies by 0.06 eV per atom and volumes by 1.6% on average. Its competing phases and elements may have used any of our builds. Put on one zero, their energies agreed within 0.13 meV per atom in nine of ten, but about one magnetic run in fifty ended in another state."}, "notes": ["A learned potential took the relaxation's first steps, and DFT finished it. No distortion of lower symmetry was looked for, except any that an order of spins or orbitals brings, so the crystal may be unstable against one.", "The hull is built from a list of measured and predicted phases of these elements, in the same method. Most of those were relaxed by a learned potential and then loosely by DFT, which in a few left the potential's cell as it was.", "In our tests the cohesive energies of 22 transition metals missed by 0.4 eV per atom on average, and a compound carries its elements' errors in proportion.", "Our list of phases has no other structure of this formula, so none was compared."], "caution": "Some of these results are doubtful; see the notes after them.", "structure": {"cell": {"a": 10.827}, "sites": [["Zr", "24g", 0.125, 0.1191, 0.3691], ["As", "8a", 0.125, 0.125, 0.125], ["Se", "24h", 0.125, 0.3785, 0.8715]], "relaxed_in": "r²SCAN", "before_relaxation": {"source": "a calculated one from the Alexandria database", "space_group": "I4_132", "cell": {"a": 10.858}, "sites": [["Zr", "24g", 0.125, 0.1195, 0.3695], ["As", "8a", 0.125, 0.125, 0.125], ["Se", "24h", 0.125, 0.3798, 0.8702]]}}, "values": {"formation_energy_eV_per_atom": -1.507, "energy_above_hull_meV_per_atom": 9, "cohesive_energy_eV_per_atom": 5.44, "band_gap_eV": 0.0, "states_at_fermi_level_per_eV_per_atom": 0.16, "unenhanced_sommerfeld_coefficient_mJ_per_K2_per_mol_of_atoms": 0.37, "density_g_per_cm3": 6.13, "volume_Å3_per_atom": 22.67, "magnetic_order": "none", "dimensions_of_bonding": 3, "is_polar": false, "nearest_neighbours_Å": {"Zr–As": 2.64, "Zr–Se": 2.75}, "neighbours": {"Zr": "2 As at 2.64 Å and 4 Se (2 at 2.75 and 2 at 2.77 Å) [ZrAs₂Se₄ octahedron, angles 86 to 93°]", "As": "6 Zr at 2.64 Å", "Se": "4 Zr (2 at 2.75 and 2 at 2.77 Å)"}, "shortest_distances_of_other_pairs_Å": {"Zr–Zr": 3.65}, "lowest_mixture_of_other_formulas": [{"formula": "Zr2Se3", "space_group": "Cc", "share_of_atoms": 0.714, "formation_energy_eV_per_atom": -1.59, "structure_is_by_analogy": true}, {"formula": "ZrAs", "space_group": "P6_3/mmc", "share_of_atoms": 0.286, "formation_energy_eV_per_atom": -1.332, "structure_is_from": "the Materials Project"}], "energy_above_that_mixture_meV_per_atom": 9}, "notes_on_the_results": {"notes": ["The states at the Fermi level are averaged over about 0.1 eV. Its bands overlap so little that this average may be what gives it most of them, so they and the Sommerfeld coefficient are only rough.", "Through its 2 As and 4 Se, Zr shares edges with 9 Zr, and corners with 4 Zr (Zr–As/Se–Zr 176 to 178°).", "The formation energy is relative to ω-Zr (lower in r²SCAN than its usual form), black As (not its usual form) and trigonal Se.", "No moments survive from a start with parallel spins.", "Any gap is under 0.05 eV, as the valence and conduction bands touch or nearly do. They are at most 0.03 eV apart.", "Its bands, in r²SCAN, touch or overlap only slightly, and that functional can close a real gap."]}, "run_times": {"relaxation_and_ground_state": ["The learned potential PET-MAD, first guess at the structure, which DFT may not use (28 atoms): 18 s on 4 vCPUs (Intel Xeon).", "r²SCAN single point, 4 runs (28 atoms): from 20 s (3×3×3 k-mesh, light settings) to 60 s (3×3×3 k-mesh, spin-polarised) on 4 vCPUs (Intel Xeon), summing to 2.9 min.", "r²SCAN relaxation, 2 runs (28 atoms): 23 s (3×3×3 k-mesh, 5 steps) and 44 s (4×4×4 k-mesh, 4 steps) on 16 vCPUs (Intel Xeon).", "r²SCAN single point with band energies, 4 runs (28 atoms, 32 k-points): from 14 s (bands at 19 k-points) to 39 s (bands at 71 k-points) on 16 vCPUs (AMD EPYC), summing to 97 s.", "Together these used 57 vCPU-minutes."]}}